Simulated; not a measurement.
{"formula": "LiMnNpS4", "space_group": "C2/c", "property": "effective masses", "method": {"name": "r²SCAN without spin–orbit coupling or phonons, as the bare bands' conductivity masses, averaged over each edge's carriers at 300 K", "program": "The DFT code and BoltzTraP2 26.3.1", "known_error": "We have no test on magnets or on f bands, whose masses depend strongly on the functional."}, "notes": ["A carrier's mass is the harmonic mean over directions.", "The distance to the next band is the least at one k-point, among the states within 0.1 eV of the edge.", "A density-of-states mass is that of one band with both spins which would hold as many carriers.", "The moments are held in their order, which a real crystal may have lost at 300 K. Another order, even of nearly the same energy, can halve or double a heavy mass.", "In reality an actinide's 5f bands are much changed by spin–orbit coupling and by correlation, which are left out, so the figures for any edge that is made of them are only a rough guide.", "Coordinates of k are in the reciprocal axes of the conventional cell.", "The remaining notes are on the crystal's structure and ground state.", "A partly filled 5f shell has several states in r²SCAN, and a calculation can end in one that is up to 0.1 eV per atom above the lowest, with another gap and another ranking of the magnetic orders. An order of the 5f electrons can distort a crystal far more here than it really does: in our tests it strained a cubic one by 3.5%.", "The ground state's moments on neptunium are the spins alone, without the orbital moments that spin–orbit coupling brings. The real moments on neptunium, and their order, may be quite different, or they may vanish.", "r²SCAN puts the filled 5f levels of neptunium too high and the empty ones too low, so the real gap may be much wider than r²SCAN's.", "r²SCAN can choose the wrong magnetic order, or give one to a crystal that really has none."], "caution": "Some of these results are doubtful; see the notes after them.", "values": {"electron_mass_mₑ": 0.79, "electron_masses_by_direction_mₑ": {"at 16° from c": 0.37, "at 16° from the normal to the bc plane": 1.4, "along b": 2.5}, "electron_density_of_states_mass_mₑ": 1.1, "effective_density_of_conduction_states_at_300_K_per_cm3": 2.9e+19, "conduction_bottom_at": "near k = (0.9, 0, −0.7)", "distance_to_the_next_conduction_band_of_its_spin_eV": 0.07, "distance_to_the_conduction_bottom_of_the_other_spin_eV": 0.98, "hole_mass_mₑ": 1.4, "hole_masses_by_direction_mₑ": {"at 14° from the normal to the ab plane": 0.66, "at 14° from a": 2.7, "along b": 3.8}, "hole_density_of_states_mass_mₑ": 1.9, "effective_density_of_valence_states_at_300_K_per_cm3": 6.6e+19, "valence_top_at": "near k = (0.49, 0, −0.08)", "distance_to_the_next_valence_band_of_its_spin_eV": 0.08, "distance_to_the_valence_top_of_the_other_spin_eV": 0.91}, "structure": {"cell": {"a": 10.723, "b": 10.125, "c": 7.531, "beta": 131.39}, "sites": [["Li", "4e", 0, 0.3814, 0.25], ["Mn", "4a", 0, 0, 0], ["Np", "4c", 0.25, 0.25, 0], ["S", "8f", 0.009, 0.2374, 0.5184], ["S", "8f", 0.2172, 0.0082, 0.4832]], "relaxed_in": "r²SCAN", "starting_structure": "a calculated one from the Alexandria database"}, "ground_state": {"method": "r²SCAN", "program": "dft", "energy_above_hull_meV_per_atom": 34, "magnetic_order": "ferromagnetic", "kind_of_order_is_decided_in_this_method": false}, "notes_on_the_results": {"notes": ["The gap of these bands, 0.24 eV, is well under HSE06's, 0.87, so their edges may be other states than the real ones, or have other shapes.", "The real crystal may be a metal, without these band edges.", "The remaining notes are on the crystal's structure and ground state.", "The crystal's relaxation began in space group Imma with 14 atoms in the primitive cell, and didn't keep that symmetry.", "The gap depends on the magnetic order: on the k-points of the final runs in r²SCAN, an order with opposed spins at +12.3 meV per Mn or Np atom has a gap about 0.4 eV wider than the given order's."]}, "run_times": {"this_property": ["r²SCAN single point with band energies, 7 runs (14 atoms, 5×5×5 k-mesh, spin-polarised): from 2.6 min (bands at 2 k-points) to 5.2 min (bands at 320 k-points) on 16 vCPUs (Intel Xeon), summing to 26 min.", "BoltzTraP2, band interpolation and Boltzmann transport (14 atoms, 6 bands, 741 irreducible k-points): 42 s on 4 vCPUs (AMD EPYC).", "Together these used 6.9 vCPU-hours."]}}